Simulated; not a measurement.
{"formula": "PdAu2F8", "space_group": "C2/m", "property": "band gap", "method": {"name": "HSE06, without phonons or spin–orbit coupling, but for the values that name the coupling", "program": "dft", "known_error": "We have no test on such magnets, and in our tests on 44 magnetic insulators of 3d metals HSE06 missed the measured gap by 0.7 eV on average."}, "notes": ["HSE06's band edges were sought on its k-mesh, at points where the ground state's bands lie at or near their edges, and where its own levels pointed to a narrower gap. So a place that symmetry doesn't fix is usually taken from those bands, and is only rough.", "That is with the moments along c, and is only an estimate, since a magnet's band edges may be other states in the two methods.", "Coordinates of k are in the reciprocal axes of the conventional cell.", "The remaining notes are on the crystal's structure and ground state.", "r²SCAN+rVV10 can choose the wrong magnetic order, or give one to a crystal that really has none."], "caution": "The crystal's structure or ground state is in some doubt; see the notes after the results.", "values": {"band_gap_eV": 1.43, "gap_type": "indirect", "valence_top_at": "Γ", "conduction_bottom_at": "near k = (0.81, 0, −0.28)", "least_direct_gap_eV": 1.56, "least_direct_gap_at": "near k = (0.94, 0, −0.14)", "band_gap_with_spin_orbit_eV": 1.32, "sizes_of_the_largest_moments_within_atomic_spheres_μB": {"Au": 0.48}}, "structure": {"cell": {"a": 8.854, "b": 7.364, "c": 4.887, "beta": 102.06}, "sites": [["Pd", "2a", 0, 0, 0], ["Au", "4i", 0.3162, 0, 0.5328], ["F", "4i", 0.1862, 0, 0.8287], ["F", "4i", 0.4495, 0, 0.2399], ["F", "8j", 0.1115, 0.171, 0.2682]], "relaxed_in": "r²SCAN+rVV10", "starting_structure": "a calculated one from the Alexandria database"}, "ground_state": {"method": "r²SCAN+rVV10", "program": "dft", "energy_above_hull_meV_per_atom": 112, "band_gap_eV": 0.44, "band_gap_with_spin_orbit_eV": 0.33, "magnetic_order": "antiferromagnetic"}, "notes_on_the_results": {"notes": ["The gap with spin–orbit coupling is HSE06's, less the 0.11 eV that the coupling takes from the gap in r²SCAN+rVV10 on this structure.", "The remaining notes are on the crystal's structure and ground state.", "Another structure of this formula, a measured one (COD 1510405) in space group P2_1/c, lies 84 meV per atom below the crystal.", "Against the structure on which the magnetic orders were first compared, the lowest one's relaxation shifts atoms by up to 0.11 Å."]}, "run_times": {"this_property": ["HSE06 single point with band energies (11 atoms, 54 k-points, bands at 10 k-points, spin-polarised): 47 s on 16 vCPUs (AMD EPYC)."]}}